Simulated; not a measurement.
{"case": "Sc in place of Ni at the interface of NiSi(001) on Si(001)", "method": "The results below are calculated by density functional theory, and not measured. Each follows the name of its functional. The learned potential PET-MAD relaxed 263 starting structures. From its lowest, undistorted sites and displacements of the best, r²SCAN in our DFT code (PAW, 500 eV, Gaussian smearing of 0.1 eV) relaxed 26 to 0.02 eV/Å on a shifted 3×2 k-mesh, and gave the listed sites' values on 5×4. The slab has a dipole correction. Its two ends are held, at the distance that PET-MAD's relaxation or else the clean cell gave, unless r²SCAN's stress across it was over 0.3 GPa and so reset that. HSE06, also in our DFT code, ran on the whole cell at r²SCAN's structures. Its value is its difference from r²SCAN on 3×2, added to r²SCAN's. Taking that on 2×2 instead moves the energies and shifts that are given by up to 0.04 eV. For 2 of HSE06's sites our DFT code warned that a state with a gap or unpaired electrons might lie lower, which wasn't pursued. Band edges are the bulk crystal's in the same functional, placed in the cell by the potential at its atoms. For the lower density, only each region's lowest site, and any undistorted rival of a distorted one, were relaxed again by r²SCAN in a wider cell, with spin where they had it and values on 2×3. The meshes leave a change of under about 0.03 eV between the densities unresolved. A site has spin only where a moment is given. Nothing has spin–orbit coupling.", "check_against_measurements": "This method failed its check against measurements: r²SCAN missed 14 segregation and partition energies at silicides and germanides by 0.46 eV (root mean square), against 0.28 eV for guessing zero, though nearly all of those rest on one study each and about half weren't at equilibrium. Its shifts at the lowest site missed 22 measured changes in the effective barrier, mostly at unknown densities of dopant, by 0.26 eV, against 0.29 eV for guessing no change, and had the right sign for only 11 of the 15 that were 0.1 eV or more. No measurement tested the segregation energy from the semiconductor's interior, which site is lowest, the barriers themselves, or any value in HSE06 or at the lower density.", "numerical_checks": "In 24 cases at contacts, r²SCAN single points in VASP came within 0.08 eV of our DFT code's for one segregation energy each and any shift, and a finer k-mesh moved those by up to 0.04 eV. A longer search found no lower site for that energy but for a form of Se in Si that only a dense sheet can take. A slab thinner by a fifth moved four dopants' energies at one contact by up to 0.07 eV from the semiconductor's interior and 0.13 eV from the metal's.", "limits": "This is one ordered interface at 0 K, with one dopant atom in each cell. It has no steps, dislocations, vacancies, clusters or second phases, which can dominate a real sample, and nothing tests whether so much of the dopant would dissolve.", "interface": "Calculated figures here are r²SCAN's, unless another method is named. NiSi (MnP type, space group Pnma, with a = 5.11, b = 3.35 and c = 5.57 Å before straining) is laid with its (001) face on Si(001), and its [2 1 0] direction along the semiconductor's [0 1 0]. The semiconductor has r²SCAN's own lattice, and the contact is strained to fit it, by +1.3% along that direction and +2.7% across it, with a shear strain of 0.5%. That leaves it under a mean tension of 3.5 GPa, which a relaxed film lacks. That stress lowers a dopant's energy inside the contact by about 0.11 eV for each 5 Å³ that it adds, and does the opposite for one that shrinks the crystal. This orientation was picked because it fits a small cell, and needn't be the one in which a real film grows. The Si ends in a plane of 5 Si (a whole one has 6), with 1 bond between those atoms. The next plane has 1 Ni, and the one over it 6 Si. At the interface, 1 Si and 1 Ni lie off the contact's own sites, and are counted with it. The bonds from the semiconductor to the contact, up to 1.2 times the sum of the covalent radii, are 8 Si–Ni of 2.30 to 2.79 Å and 7 Si–Si of 2.32 to 2.61 Å. The slab has 30 Å of the semiconductor under 17 Å of the contact. The contact's far face is held on the strained crystal's sites, and is bare. Hydrogen closes every bond of the semiconductor's far face. The learned potential PET-MAD searched over where each crystal ends and how the two lie, with single atoms of Ni and Si added or removed, and r²SCAN relaxed 10 of its lowest structures. The lowest of those was taken. Short anneals with that potential then found no lower arrangement of the same atoms, and in r²SCAN another is only 0.07 eV higher. The search may have missed a lower structure, and kept only abrupt ones, so any mixing or further reaction of the two crystals is left out. The structure wasn't compared with a measured one.", "definitions": "The segregation energy is that of the cell with Sc on the lowest site found at the interface, less that with it on the lowest found in one side's interior, both in place of Ni. It is negative where the dopant prefers the interface, which reaches from about 3.4 Å under the boundary to 3.7 Å over it. The boundary is the height at which Si, below, meets NiSi. The energies in sites count from that lowest site at the interface. Every cell is neutral and has one dopant, so in an interior too the dopants form a sheet. Its carriers can pass to the other side, 1 to 2 nm away, so that reference isn't a bulk crystal's at a set Fermi level. The shift is the doped cell's barrier for electrons less the clean cell's, from the electrostatic potential at the deep atoms of each side, so that it includes any band bending in the first 1 to 2 nm. The barrier for holes changes by as much the other way. A barrier lies between the Fermi level and a band edge of bulk Si, and is negative where the Fermi level is in that band. Sc was also tried in place of Si or as an interstitial, with DFT only where the potential put that near the lowest. Sites that replace different atoms are compared at the chemical potentials that the crystals Si and NiSi set.", "warnings": ["In r²SCAN the fit leaves NiSi under a mean tension of 3.5 GPa, which can move a misfitting dopant's energy there by tenths of an eV from a relaxed film's.", "Some of these results are doubtful; see the notes after them."], "dopant_density_in_1e14_per_cm2": 1.12, "segregation_energy_eV": {"from the interior of NiSi": {"r2SCAN": -2.32, "HSE06": -2.65}}, "electron_barrier_shift_eV": {"r2SCAN": -0.24, "HSE06": -0.28}, "lowest_site_at_the_interface": {"relaxed_in": "r2SCAN", "place": "the interface", "sort": "in place of Ni", "height_over_the_boundary_A": 0.5, "neighbours": "9 Si at 2.70 to 3.22 Å and 3 Ni at 2.81 to 2.93 Å", "replaces_atom": 159, "moved_off_that_site_A": 2.1}, "barriers_eV": {"r2SCAN": {"clean": {"for electrons": 0.67, "for holes": 0.11}, "doped": {"for electrons": 0.43, "for holes": 0.35}}, "HSE06": {"clean": {"for electrons": 0.9, "for holes": 0.25}, "doped": {"for electrons": 0.62, "for holes": 0.53}}}, "at_a_lower_density_in_r2SCAN": {"dopant_density_in_1e14_per_cm2": 0.56, "segregation_energy_eV": {"from the interior of NiSi": -2.3}, "electron_barrier_shift_eV": -0.11, "neighbours_at_the_interface": "8 Si at 2.68 to 3.17 Å and 3 Ni at 2.83 to 2.92 Å"}, "over_all_sorts_of_site_in_r2SCAN": {"lowest_sort": {"at the interface": "as an interstitial", "inside Si": "as an interstitial", "inside NiSi": "in place of Si"}, "segregation_energy_eV": {"from the interior of Si": -3.43, "from the interior of NiSi": -1.76}, "electron_barrier_shift_eV": -0.21}, "sites": [{"relaxed_in": "r2SCAN", "place": "the interior of Si", "sort": "as an interstitial", "height_over_the_boundary_A": -13.6, "neighbours": "10 Si at 2.51 to 2.81 Å", "counts_as_the_interface": false, "energy_eV": {"r2SCAN": 3.32}, "raises_the_upper_ends_levels_against_the_lowers_by_eV": {"r2SCAN": 0.59}}, {"relaxed_in": "r2SCAN", "place": "the interface", "sort": "as an interstitial", "height_over_the_boundary_A": 0.3, "neighbours": "4 Ni at 2.53 to 2.99 Å and 8 Si at 2.58 to 3.08 Å", "counts_as_the_interface": true, "energy_eV": {"r2SCAN": -0.1, "HSE06": -0.07}, "electron_barrier_shift_eV": {"r2SCAN": -0.21, "HSE06": -0.25}}, {"relaxed_in": "r2SCAN", "place": "the interface", "sort": "in place of Ni", "height_over_the_boundary_A": 0.5, "neighbours": "9 Si at 2.70 to 3.22 Å and 3 Ni at 2.81 to 2.93 Å", "replaces_atom": 159, "moved_off_that_site_A": 2.1, "counts_as_the_interface": true, "energy_eV": {"r2SCAN": 0.0, "HSE06": 0.0}, "electron_barrier_shift_eV": {"r2SCAN": -0.24, "HSE06": -0.28}}, {"relaxed_in": "r2SCAN", "place": "the third atomic layer of NiSi", "sort": "in place of Ni", "height_over_the_boundary_A": 1.2, "neighbours": "9 Si at 2.60 to 3.05 Å and 4 Ni at 2.91 to 3.29 Å", "replaces_atom": 159, "moved_off_that_site_A": 0.9, "counts_as_the_interface": true, "energy_eV": {"r2SCAN": 0.07, "HSE06": 0.12}, "electron_barrier_shift_eV": {"r2SCAN": -0.09, "HSE06": -0.12}}, {"relaxed_in": "r2SCAN", "place": "the third atomic layer of NiSi", "sort": "in place of Ni", "height_over_the_boundary_A": 1.3, "neighbours": "9 Si at 2.61 to 2.86 Å and 4 Ni at 2.91 to 3.29 Å", "replaces_atom": 183, "moved_off_that_site_A": 0.8, "largest_move_of_another_atom_A": 0.7, "counts_as_the_interface": true, "energy_eV": {"r2SCAN": 0.22}, "electron_barrier_shift_eV": {"r2SCAN": -0.1}}, {"relaxed_in": "r2SCAN", "place": "the fourth atomic layer of NiSi", "sort": "in place of Ni", "height_over_the_boundary_A": 1.8, "neighbours": "4 Ni at 2.63 to 3.14 Å and 7 Si at 2.69 to 3.11 Å", "replaces_atom": 152, "moved_off_that_site_A": 1.0, "largest_move_of_another_atom_A": 1.3, "counts_as_the_interface": true, "energy_eV": {"r2SCAN": 0.31}, "electron_barrier_shift_eV": {"r2SCAN": -0.03}}, {"relaxed_in": "r2SCAN", "place": "the interior of NiSi", "sort": "in place of Ni", "height_over_the_boundary_A": 6.8, "neighbours": "6 Si at 2.61 to 2.89 Å and 4 Ni at 2.63 to 3.10 Å", "replaces_atom": 224, "moved_off_that_site_A": 0.6, "largest_move_of_another_atom_A": 1.5, "counts_as_the_interface": false, "energy_eV": {"r2SCAN": 2.32, "HSE06": 2.65}}, {"relaxed_in": "r2SCAN", "place": "the interior of NiSi", "sort": "in place of Ni", "height_over_the_boundary_A": 7.0, "neighbours": "7 Si at 2.55 to 3.10 Å and 5 Ni at 2.63 to 3.31 Å", "replaces_atom": 224, "counts_as_the_interface": false, "energy_eV": {"r2SCAN": 2.57}}, {"relaxed_in": "r2SCAN", "place": "the interior of NiSi", "sort": "in place of Si", "height_over_the_boundary_A": 8.3, "neighbours": "7 Ni at 2.43 to 3.00 Å and 6 Si at 2.82 to 3.06 Å", "replaces_atom": 243, "counts_as_the_interface": false, "energy_eV": {"r2SCAN": 1.66}}, {"relaxed_in": "r2SCAN", "place": "the interior of NiSi", "sort": "in place of Si", "height_over_the_boundary_A": 8.3, "neighbours": "7 Ni at 2.44 to 2.97 Å and 6 Si at 2.84 to 3.05 Å", "replaces_atom": 259, "counts_as_the_interface": false, "energy_eV": {"r2SCAN": 1.73}}], "change_in_an_electrons_potential_energy": {"about": "In r²SCAN, with the dopant on that lowest site: the median over the other atoms in slices of 4 Å, against the deep atoms of Si.", "height_over_the_boundary_A": [-29, -26, -22, -18, -14, -10, -5, -2, 2, 6, 10, 14, 16], "eV": [0.0, 0.0, 0.0, 0.0, 0.0, -0.01, -0.02, 0.03, 0.19, 0.23, 0.24, 0.24, 0.24]}, "structures": {"about": "Cartesian positions in Å, both relaxed in r²SCAN. The doped one has the lowest site at the interface, and began from PET-MAD's relaxed structure. Atoms count from 1.", "cell": [[3.8496, 7.6993, 0.0], [-7.6993, 7.6993, 0.0], [0.0, 0.0, 60.9708]], "boundary_z": 37.75, "held_atoms": [1, 2, 9, 10, 17, 18, 25, 26, 33, 34, 41, 42, 49, 50, 51, 52, 53, 54, 55, 56, 57, 58, 59, 60, 204, 205, 206, 207, 220, 221, 222, 223, 236, 237, 238, 239, 252, 253, 254, 255, 268, 269, 270, 271], "clean": ["Si 3.535 7.681 7.873", "Si 0.033 1.907 9.158", "Si -5.745 5.756 10.518", "Si -5.783 7.681 11.877", "Si -0.008 11.530 13.237", "Si -3.854 5.755 14.597", "Si 1.920 9.605 15.958", "Si -1.929 3.830 17.319", "Si -0.315 3.832 7.873", "Si 0.033 5.756 9.159", "Si -5.746 9.605 10.518", "Si 1.917 3.831 11.877", "Si -3.858 7.680 13.237", "Si -3.854 9.605 14.598", "Si -1.929 5.755 15.958", "Si -1.929 7.679 17.318", "Si -0.315 7.681 7.873", "Si 0.033 9.606 9.159", "Si 1.954 5.756 10.518", "Si 1.917 7.681 11.877", "Si -3.858 11.530 13.237", "Si -3.854 13.454 14.597", "Si -1.929 9.605 15.958", "Si -1.929 11.529 17.319", "Si -0.315 11.531 7.873", "Si -3.817 5.756 9.159", "Si -1.896 1.906 10.518", "Si -1.933 3.831 11.877", "Si 3.842 7.680 13.237", "Si -0.005 1.906 14.597", "Si -1.930 13.454 15.958", "Si -5.779 7.679 17.318", "Si -4.165 7.681 7.873", "Si -3.817 9.606 9.159", "Si -1.896 5.756 10.518", "Si -1.933 7.681 11.877", "Si -0.008 3.831 13.237", "Si -0.005 5.755 14.597", "Si -5.779 9.605 15.958", "Si -5.779 11.529 17.319", "Si -4.164 11.531 7.873", "Si -3.816 13.456 9.159", "Si -1.896 9.605 10.518", "Si -1.933 11.530 11.877", "Si -0.008 7.680 13.237", "Si -0.005 9.605 14.598", "Si 1.920 5.755 15.958", "Si 1.920 7.679 17.318", "H 2.062 7.680 7.670", "H -7.448 7.681 6.500", "H 0.252 3.832 6.500", "H -1.788 3.831 7.670", "H -1.788 7.683 7.670", "H 0.252 7.680 6.501", "H -1.788 11.531 7.670", "H -3.599 3.832 6.500", "H -5.638 7.681 7.670", "H -3.597 7.682 6.500", "H -5.637 11.531 7.671", "H -3.597 11.531 6.501", "Si -3.854 15.378 18.679", "Si -0.004 1.904 20.039", "Si -1.928 13.454 21.402", "Si -5.778 7.680 22.763", "Si -0.003 11.527 24.118", "Si -3.856 5.751 25.477", "Si 1.924 9.603 26.849", "Si -1.931 3.830 28.212", "Si -3.853 15.369 29.562", "Si -0.005 3.830 18.680", "Si -0.004 5.755 20.040", "Si -5.779 9.603 21.399", "Si -5.778 11.527 22.759", "Si -3.853 7.681 24.125", "Si -3.852 9.607 25.487", "Si -1.932 5.746 26.836", "Si -1.925 7.673 28.185", "Si -0.009 3.836 29.577", "Si -0.004 7.679 18.678", "Si -0.004 9.603 20.039", "Si 1.921 5.755 21.402", "Si 1.921 7.679 22.764", "Si -3.852 11.526 24.119", "Si -3.852 13.449 25.479", "Si -1.923 9.611 26.846", "Si -1.925 11.536 28.213", "Si -0.003 7.657 29.543", "Si -0.004 11.529 18.680", "Si -3.854 5.755 20.040", "Si 1.921 9.602 21.400", "Si -1.928 3.829 22.758", "Si -3.853 15.379 24.125", "Si -0.003 1.907 25.485", "Si -1.929 13.452 26.841", "Si -5.780 7.679 28.197", "Si -0.003 11.531 29.582", "Si -3.854 7.679 18.678", "Si -3.854 9.603 20.039", "Si -1.929 5.756 21.401", "Si -1.928 7.680 22.763", "Si -0.004 3.827 24.118", "Si -0.004 5.748 25.481", "Si -5.779 9.610 26.848", "Si -5.777 11.531 28.218", "Si -3.848 7.685 29.541", "Si -3.854 11.529 18.680", "Si -3.853 13.454 20.041", "Si -1.929 9.602 21.399", "Si -1.928 11.526 22.758", "Si -0.003 7.679 24.126", "Si 0.000 9.606 25.484", "Si 1.923 5.744 26.839", "Si 1.926 7.666 28.195", "Si -3.847 11.535 29.580", "Si -0.022 1.896 30.914", "Si -5.741 5.768 32.292", "Si -5.772 7.706 33.649", "Si 0.009 11.466 35.071", "Si -4.063 5.712 36.398", "Si -1.727 1.905 37.974", "Si -0.002 5.762 30.946", "Si -5.784 9.593 32.247", "Si -5.773 11.502 33.606", "Si -3.907 7.696 35.088", "Si -3.691 9.689 36.354", "Si -2.002 5.783 37.556", "Si -0.018 9.568 30.900", "Si 1.926 5.772 32.310", "Si 1.911 7.706 33.685", "Si -3.771 11.503 34.866", "Si -3.848 13.397 36.214", "Si -2.267 7.785 38.707", "Si -3.834 5.784 30.920", "Si 1.890 9.587 32.263", "Si -1.997 3.822 33.589", "Si 0.010 0.012 35.015", "Si 0.012 1.956 36.363", "Si -2.168 13.195 37.837", "Si -3.844 9.594 30.916", "Si -1.930 5.791 32.313", "Si -1.928 7.685 33.750", "Si -0.072 3.782 34.877", "Si -0.032 5.691 36.228", "Si -5.747 10.341 37.471", "Si -3.840 13.460 30.950", "Si -1.921 9.555 32.285", "Si -1.840 11.497 33.589", "Si 0.027 7.764 35.120", "Si 0.037 9.645 36.636", "Si 1.928 5.040 37.331", "Ni -5.861 9.662 39.691", "Ni 0.779 4.334 40.373", "Si -3.802 9.717 38.960", "Si -4.628 11.447 40.749", "Ni -2.969 8.458 42.410", "Ni -4.143 10.689 43.003", "Si -5.232 9.022 41.822", "Si 1.263 3.597 43.589", "Ni -0.466 6.515 39.768", "Ni -1.244 9.086 40.318", "Si 1.891 6.129 39.381", "Si 0.825 8.195 40.809", "Ni 2.346 5.218 42.394", "Ni 1.210 7.523 43.044", "Si 0.089 5.824 41.917", "Si -1.030 8.241 43.635", "Ni -2.566 11.567 39.612", "Ni -3.786 13.638 40.447", "Si -0.415 10.983 39.132", "Si -5.179 5.426 40.746", "Ni 0.052 9.830 42.382", "Ni -1.050 12.223 43.012", "Si -2.165 10.650 41.739", "Si -3.324 12.884 43.521", "Ni 2.879 8.185 39.696", "Ni -2.376 2.676 40.278", "Si -6.408 7.429 39.241", "Si -0.033 2.162 40.918", "Ni -6.016 6.835 42.350", "Ni 0.485 1.402 43.096", "Si 3.219 7.462 41.904", "Si -1.842 2.031 43.618", "Ni -3.042 5.229 39.689", "Ni -4.279 7.652 40.189", "Si -1.078 4.114 39.054", "Si -2.252 6.872 41.066", "Ni -0.762 3.649 42.432", "Ni -1.870 5.993 43.142", "Si -2.930 4.332 41.829", "Si -4.090 6.748 43.606", "Ni -1.899 9.864 37.856", "Ni -5.660 9.812 45.120", "Ni 0.883 4.401 45.786", "Si -3.396 9.184 44.576", "Si -4.540 11.441 46.317", "Ni -2.997 8.345 47.832", "Ni -5.662 9.812 50.557", "Ni 0.883 4.413 51.214", "Ni -4.153 10.652 48.504", "Si -3.394 9.131 50.017", "Si -5.266 9.025 47.302", "Si 1.271 3.621 49.037", "Si -4.553 11.446 51.802", "Ni -3.007 8.348 53.259", "Ni -4.162 10.658 53.937", "Si -5.272 9.029 52.725", "Si 1.272 3.640 54.471", "Ni -0.269 6.713 45.117", "Ni -1.424 9.052 45.796", "Si 1.985 6.023 44.569", "Si 0.834 8.346 46.332", "Ni 2.389 5.254 47.828", "Ni -0.272 6.728 50.559", "Ni -1.425 9.032 51.223", "Ni 1.233 7.555 48.509", "Si 1.997 6.041 50.020", "Si 0.123 5.926 47.297", "Si -1.034 8.247 49.049", "Si 0.834 8.366 51.802", "Ni 2.382 5.269 53.259", "Ni 1.227 7.579 53.937", "Si 0.117 5.949 52.725", "Si -1.038 8.259 54.471", "Ni -2.580 11.380 45.085", "Ni -3.731 13.657 45.746", "Si -0.329 10.685 44.543", "Si -1.472 12.988 46.323", "Ni 0.073 9.875 47.836", "Ni -2.580 11.353 50.559", "Ni -3.732 13.654 51.218", "Ni -1.078 12.191 48.509", "Si -0.315 10.665 50.019", "Si -2.190 10.575 47.287", "Si -3.342 12.871 49.044", "Si -1.473 12.986 51.803", "Ni 0.073 9.888 53.259", "Ni -1.082 12.198 53.937", "Si -2.192 10.569 52.725", "Si -3.347 12.879 54.471", "Ni 2.803 8.238 45.111", "Ni -2.222 2.855 45.793", "Si -6.454 7.588 44.573", "Si 0.059 2.181 46.320", "Ni -6.080 6.805 47.826", "Ni 2.806 8.269 50.560", "Ni -2.194 2.874 51.222", "Ni 0.459 1.401 48.505", "Si -6.474 7.587 50.016", "Si 3.204 7.461 47.295", "Si -1.810 2.081 49.048", "Si 0.065 2.207 51.802", "Ni -6.087 6.809 53.259", "Ni 0.458 1.419 53.937", "Si 3.197 7.489 52.725", "Si -1.807 2.100 54.471", "Ni -3.364 5.193 45.120", "Ni -4.494 7.520 45.782", "Si -1.099 4.472 44.618", "Si -2.240 6.822 46.326", "Ni -0.705 3.707 47.825", "Ni -3.352 5.193 50.558", "Ni -4.503 7.495 51.216", "Ni -1.845 6.022 48.505", "Si -1.086 4.501 50.016", "Si -2.967 4.398 47.293", "Si -4.109 6.712 49.042", "Si -2.245 6.828 51.801", "Ni -0.697 3.729 53.259", "Ni -1.852 6.039 53.937", "Si -2.962 4.410 52.725", "Si -4.117 6.719 54.471"], "doped": ["Si 3.535 7.681 7.878", "Si 0.033 1.907 9.164", "Si -5.746 5.762 10.523", "Si -5.787 7.689 11.882", "Si -0.013 11.543 13.242", "Si -3.863 5.770 14.602", "Si 1.911 9.625 15.963", "Si -1.941 3.852 17.324", "Si -0.315 3.832 7.878", "Si 0.033 5.756 9.164", "Si -5.747 9.612 10.523", "Si 1.912 3.839 11.882", "Si -3.863 7.693 13.242", "Si -3.863 9.620 14.602", "Si -1.939 5.775 15.963", "Si -1.941 7.701 17.323", "Si -0.315 7.681 7.879", "Si 0.033 9.606 9.164", "Si 1.953 5.762 10.523", "Si 1.912 7.689 11.882", "Si -3.863 11.543 13.242", "Si -3.863 13.469 14.602", "Si -1.938 9.625 15.963", "Si -1.941 11.551 17.324", "Si -0.315 11.531 7.879", "Si -3.817 5.756 9.164", "Si -1.897 1.913 10.523", "Si -1.937 3.839 11.882", "Si 3.836 7.693 13.242", "Si -0.013 1.921 14.602", "Si -1.939 13.474 15.963", "Si -5.791 7.701 17.323", "Si -4.165 7.681 7.878", "Si -3.817 9.606 9.164", "Si -1.897 5.762 10.523", "Si -1.937 7.689 11.882", "Si -0.013 3.844 13.242", "Si -0.013 5.770 14.602", "Si -5.788 9.625 15.963", "Si -5.791 11.551 17.324", "Si -4.164 11.531 7.879", "Si -3.816 13.456 9.164", "Si -1.897 9.612 10.523", "Si -1.937 11.538 11.882", "Si -0.013 7.693 13.242", "Si -0.013 9.620 14.602", "Si 1.911 5.774 15.963", "Si 1.908 7.701 17.323", "H 2.062 7.680 7.675", "H -7.448 7.681 6.505", "H 0.252 3.832 6.505", "H -1.788 3.831 7.675", "H -1.788 7.683 7.676", "H 0.252 7.680 6.506", "H -1.788 11.531 7.676", "H -3.599 3.832 6.505", "H -5.638 7.681 7.675", "H -3.597 7.682 6.506", "H -5.637 11.531 7.676", "H -3.597 11.531 6.506", "Si -3.867 15.405 18.683", "Si -0.020 1.932 20.044", "Si -1.945 13.487 21.406", "Si -5.798 7.715 22.767", "Si -0.024 11.568 24.122", "Si -3.879 5.793 25.483", "Si 1.900 9.650 26.850", "Si -1.958 3.877 28.214", "Si -3.882 15.426 29.565", "Si -0.017 3.856 18.685", "Si -0.019 5.783 20.045", "Si -5.795 9.636 21.404", "Si -5.798 11.563 22.764", "Si -3.874 7.721 24.129", "Si -3.875 9.649 25.490", "Si -1.957 5.794 26.842", "Si -1.953 7.724 28.192", "Si -0.037 3.888 29.579", "Si -0.017 7.706 18.683", "Si -0.020 9.631 20.044", "Si 1.905 5.788 21.406", "Si 1.902 7.714 22.768", "Si -3.873 11.567 24.123", "Si -3.877 13.491 25.485", "Si -1.947 9.657 26.848", "Si -1.952 11.582 28.216", "Si -0.031 7.717 29.551", "Si -0.017 11.556 18.684", "Si -3.869 5.783 20.045", "Si 1.904 9.636 21.405", "Si -1.948 3.864 22.763", "Si -3.873 15.418 24.129", "Si -0.026 1.949 25.488", "Si -1.954 13.498 26.845", "Si -5.808 7.728 28.200", "Si -0.030 11.583 29.584", "Si -3.867 7.706 18.683", "Si -3.870 9.631 20.044", "Si -1.945 5.789 21.405", "Si -1.948 7.714 22.768", "Si -0.025 3.868 24.123", "Si -0.028 5.791 25.486", "Si -5.803 9.656 26.850", "Si -5.804 11.578 28.222", "Si -3.878 7.738 29.546", "Si -3.867 11.556 18.685", "Si -3.869 13.482 20.045", "Si -1.945 9.636 21.404", "Si -1.948 11.562 22.763", "Si -0.024 7.718 24.130", "Si -0.024 9.648 25.487", "Si 1.898 5.792 26.845", "Si 1.898 7.718 28.200", "Si -3.875 11.584 29.583", "Si -0.052 1.954 30.921", "Si -5.775 5.830 32.287", "Si -5.803 7.758 33.655", "Si -0.047 11.598 35.025", "Si -4.114 5.796 36.418", "Si -1.706 1.965 37.974", "Si -0.029 5.817 30.944", "Si -5.821 9.652 32.263", "Si -5.795 11.570 33.621", "Si -3.944 7.770 35.101", "Si -3.703 9.753 36.384", "Si -2.081 5.732 37.596", "Si -0.052 9.629 30.913", "Si 1.899 5.824 32.305", "Si 1.894 7.755 33.678", "Si -3.820 11.579 34.919", "Si -3.921 13.474 36.278", "Si -2.523 7.703 38.795", "Si -3.865 5.836 30.921", "Si 1.861 9.648 32.273", "Si -2.020 3.895 33.593", "Si -0.022 0.052 35.018", "Si -0.002 1.995 36.354", "Si -2.235 13.330 37.899", "Si -3.882 9.646 30.925", "Si -1.957 5.854 32.308", "Si -1.977 7.740 33.755", "Si -0.091 3.824 34.888", "Si -0.100 5.733 36.252", "Si -5.786 10.364 37.519", "Si -3.870 13.515 30.944", "Si -1.961 9.616 32.296", "Si -1.916 11.568 33.589", "Si 0.002 7.816 35.092", "Si -0.013 9.787 36.546", "Si 1.863 5.087 37.430", "Ni -5.822 9.710 39.727", "Ni 0.751 4.222 40.420", "Si -3.793 9.754 38.968", "Si -4.597 11.447 40.758", "Ni -2.926 8.434 42.382", "Ni -4.117 10.682 42.998", "Si -5.224 9.017 41.841", "Si 1.262 3.593 43.575", "Sc 0.190 7.708 38.252", "Ni -1.230 9.048 40.273", "Si 1.972 5.919 39.630", "Si 0.757 8.136 40.971", "Ni 2.367 5.207 42.389", "Ni 1.226 7.497 43.096", "Si 0.110 5.806 41.838", "Si -1.032 8.227 43.672", "Ni -2.568 11.597 39.566", "Ni -3.674 13.654 40.472", "Si -0.445 11.042 39.115", "Si -5.165 5.411 40.780", "Ni 0.028 9.827 42.401", "Ni -1.064 12.199 43.022", "Si -2.161 10.648 41.696", "Si -3.313 12.879 43.538", "Ni 2.690 8.095 39.696", "Ni -2.467 2.592 40.263", "Si -6.507 7.584 39.245", "Si -0.085 2.062 40.872", "Ni -5.999 6.832 42.364", "Ni 0.495 1.394 43.087", "Si 3.233 7.447 41.920", "Si -1.844 2.014 43.621", "Ni -3.077 5.297 39.727", "Ni -4.344 7.631 40.243", "Si -1.143 4.105 39.156", "Si -2.026 6.893 41.015", "Ni -0.769 3.604 42.416", "Ni -1.851 5.974 43.110", "Si -2.940 4.312 41.815", "Si -4.061 6.736 43.579", "Ni -1.872 9.751 37.880", "Ni -5.647 9.804 45.105", "Ni 0.876 4.382 45.783", "Si -3.376 9.171 44.563", "Si -4.542 11.434 46.322", "Ni -2.992 8.338 47.831", "Ni -5.659 9.808 50.559", "Ni 0.884 4.410 51.215", "Ni -4.155 10.646 48.507", "Si -3.392 9.124 50.017", "Si -5.256 9.015 47.293", "Si 1.272 3.616 49.040", "Si -4.553 11.445 51.803", "Ni -3.007 8.349 53.259", "Ni -4.162 10.658 53.937", "Si -5.272 9.029 52.725", "Si 1.272 3.640 54.471", "Ni -0.262 6.687 45.116", "Ni -1.422 9.040 45.814", "Si 1.998 5.995 44.592", "Si 0.838 8.334 46.333", "Ni 2.390 5.247 47.829", "Ni -0.269 6.724 50.558", "Ni -1.424 9.031 51.222", "Ni 1.237 7.548 48.509", "Si 1.998 6.038 50.022", "Si 0.126 5.913 47.299", "Si -1.030 8.241 49.050", "Si 0.835 8.364 51.802", "Ni 2.382 5.269 53.259", "Ni 1.227 7.579 53.937", "Si 0.117 5.949 52.725", "Si -1.038 8.259 54.471", "Ni -2.580 11.367 45.100", "Ni -3.719 13.652 45.757", "Si -0.335 10.674 44.561", "Si -1.465 12.984 46.322", "Ni 0.077 9.868 47.836", "Ni -2.581 11.350 50.557", "Ni -3.731 13.652 51.217", "Ni -1.072 12.187 48.508", "Si -0.313 10.661 50.018", "Si -2.190 10.572 47.296", "Si -3.339 12.867 49.042", "Si -1.473 12.984 51.802", "Ni 0.073 9.888 53.259", "Ni -1.082 12.198 53.937", "Si -2.192 10.569 52.725", "Si -3.347 12.879 54.471", "Ni 2.812 8.229 45.117", "Ni -2.218 2.850 45.788", "Si -6.443 7.581 44.574", "Si 0.067 2.171 46.320", "Ni -6.072 6.799 47.826", "Ni 2.812 8.266 50.560", "Ni -2.193 2.870 51.221", "Ni 0.469 1.397 48.501", "Si -6.470 7.584 50.016", "Si 3.209 7.455 47.298", "Si -1.806 2.074 49.048", "Si 0.067 2.205 51.803", "Ni -6.087 6.809 53.259", "Ni 0.458 1.419 53.937", "Si 3.197 7.489 52.725", "Si -1.807 2.100 54.471", "Ni -3.358 5.183 45.110", "Ni -4.476 7.512 45.768", "Si -1.096 4.460 44.594", "Si -2.234 6.808 46.327", "Ni -0.702 3.697 47.825", "Ni -3.351 5.189 50.559", "Ni -4.503 7.492 51.218", "Ni -1.842 6.016 48.506", "Si -1.085 4.495 50.016", "Si -2.960 4.391 47.294", "Si -4.105 6.708 49.044", "Si -2.243 6.825 51.801", "Ni -0.697 3.729 53.259", "Ni -1.852 6.039 53.937", "Si -2.962 4.410 52.725", "Si -4.117 6.719 54.471"]}, "notes_on_the_results": {"warnings": ["In r²SCAN a site in the third atomic layer of NiSi is only 0.07 eV over the interface's lowest and gives a shift of −0.09 eV, so the shift hangs on which is taken.", "Inside NiSi, r²SCAN puts Sc 0.66 eV lower in place of Si, so the main value from there isn't counted from its lowest site."]}, "run_times": ["r²SCAN relaxation in our DFT code, 33 runs (271 to 272 atoms): 302 to 1,373 s each on 16 vCPUs (AMD EPYC).", "search of the dopant's sites with the learned potential PET-MAD (271 atoms): 1,623 s on 16 vCPUs (AMD EPYC).", "r²SCAN single point in our DFT code, 12 runs (2 to 272 atoms): 3 to 386 s each on 16 vCPUs (AMD EPYC).", "r²SCAN single point in our DFT code, 16 runs (271 to 542 atoms): 414 to 1,147 s each on 32 vCPUs (AMD EPYC).", "r²SCAN relaxation in our DFT code (272 atoms): 817 s on 32 vCPUs (AMD EPYC).", "run in our DFT code that needed a larger machine (272 atoms): 1,140 s on 60 vCPUs (Intel Xeon).", "r²SCAN single point in our DFT code (272 atoms): 1,651 s on 60 vCPUs (Intel Xeon).", "HSE06 single point in our DFT code, 5 runs (271 to 272 atoms): 510 to 1,128 s each on 60 vCPUs (Intel Xeon).", "HSE06 single point in our DFT code, 5 runs (271 to 272 atoms): 428 to 488 s each on 32 vCPUs (AMD EPYC).", "HSE06 single point in our DFT code (2 atoms): 7 s on 16 vCPUs (AMD EPYC).", "HSE06 single point in our DFT code (8 atoms): 57 s on 16 vCPUs (AMD EPYC).", "r²SCAN relaxation in our DFT code, 4 runs (542 atoms): 663 to 1,054 s each on 60 vCPUs (AMD EPYC, Intel Xeon).", "r²SCAN band edges of a bulk crystal in our DFT code, 2 runs (2 atoms): 5 s each on 16 vCPUs (AMD EPYC).", "HSE06 band edges of a bulk crystal in our DFT code (2 atoms): 7 s on 16 vCPUs (AMD EPYC)."]}